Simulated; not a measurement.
{"formula": "Y2Bi2O7", "space_group": "Cm", "property": "Raman spectrum", "method": {"name": "harmonic modes at Γ, from force constants, Born charges and Raman tensors by perturbation theory in r²SCAN, with Placzek's formula for a powder's areas at 532 nm and 300 K, off resonance", "program": "The DFT code, with our own scripts for the modes, their symmetries and their areas", "known_error": "In our tests on 40 insulators, half of 110 measured Raman lines were met within 1.4%, and nine in ten within 7%; the line of largest area was the one that is measured strongest in 8 of 10 crystals (whose spectra we took from memory), and no efficiency was set against a measured one."}, "notes": ["Strongest means of largest area. Widths aren't calculated, and a narrow line may stand taller.", "Only a few kinds of bond are examined in naming a mode's motion, so it may also stretch others.", "The vibrations are calculated without spin–orbit coupling, which can shift them with such heavy atoms.", "Stability away from Γ wasn't calculated.", "The remaining notes are on the crystal's structure and ground state.", "The gap in r²SCAN is typically 20 to 30% too narrow, by our tests."], "caution": "Some of these results are doubtful; see the notes after them.", "values": {"lines_allowed_by_symmetry": 30, "strongest_line_cm-1": 624, "strongest_line_percent_of_area": 22, "strongest_line_efficiency_1e-9_per_cm_per_sr": 1200, "total_efficiency_1e-9_per_cm_per_sr": 5400, "lines": [{"frequency_cm-1": 31, "symmetry": "A″", "area_percent_of_strongest": null, "kinetic_energy_and_motion": "Bi 57%, O 41%"}, {"frequency_cm-1": 80, "symmetry": "A′", "area_percent_of_strongest": 16, "kinetic_energy_and_motion": "Bi 70%, Y 17%"}, {"frequency_cm-1": 102, "symmetry": "A″", "area_percent_of_strongest": 11, "kinetic_energy_and_motion": "O 41%, Bi 37%, Y 23%"}, {"frequency_cm-1": 111, "symmetry": "A′", "area_percent_of_strongest": 58, "kinetic_energy_and_motion": "Bi 71%, O 16%"}, {"frequency_cm-1": 136, "symmetry": "A′", "area_percent_of_strongest": 10, "kinetic_energy_and_motion": "Y 38%, Bi 36%, O 26%"}, {"frequency_cm-1": 155, "symmetry": "A″", "area_percent_of_strongest": "<1", "kinetic_energy_and_motion": "Y 85%"}, {"frequency_cm-1": 166, "symmetry": "A″", "area_percent_of_strongest": 3, "kinetic_energy_and_motion": "Y 64%, O 24%"}, {"frequency_cm-1": 170, "symmetry": "A′", "area_percent_of_strongest": 13, "kinetic_energy_and_motion": "O 60%, Y 22%, Bi 18%"}, {"frequency_cm-1": 195, "symmetry": "A″", "area_percent_of_strongest": 2, "kinetic_energy_and_motion": "O 84%"}, {"frequency_cm-1": 197, "symmetry": "A′", "area_percent_of_strongest": 7, "kinetic_energy_and_motion": "Y 52%, O 34%"}, {"frequency_cm-1": 217, "symmetry": "A′", "area_percent_of_strongest": 14, "kinetic_energy_and_motion": "Y 51%, O 26%, Bi 23%"}, {"frequency_cm-1": 221, "symmetry": "A″", "area_percent_of_strongest": 10, "kinetic_energy_and_motion": "O 54%, Y 44%"}, {"frequency_cm-1": 239, "symmetry": "A′", "area_percent_of_strongest": 7, "kinetic_energy_and_motion": "O 70%, Bi 18%"}, {"frequency_cm-1": 260, "symmetry": "A′", "area_percent_of_strongest": 12, "kinetic_energy_and_motion": "O 70%, Y 28%"}, {"frequency_cm-1": 280, "symmetry": "A″", "area_percent_of_strongest": 8, "kinetic_energy_and_motion": "O 74%, Y 17%"}, {"frequency_cm-1": 283, "symmetry": "A′", "area_percent_of_strongest": 20, "kinetic_energy_and_motion": "O 95%"}, {"frequency_cm-1": 298, "symmetry": "A″", "area_percent_of_strongest": 10, "kinetic_energy_and_motion": "O 78%, Y 15%"}, {"frequency_cm-1": 327, "symmetry": "A′", "area_percent_of_strongest": 6, "kinetic_energy_and_motion": "O 83%"}, {"frequency_cm-1": 373, "symmetry": "A″", "area_percent_of_strongest": 14, "kinetic_energy_and_motion": "O 91%"}, {"frequency_cm-1": 382, "symmetry": "A″", "area_percent_of_strongest": 8, "kinetic_energy_and_motion": "O 93%"}, {"frequency_cm-1": 389, "symmetry": "A′", "area_percent_of_strongest": 3, "kinetic_energy_and_motion": "O 93%; stretches Bi–O"}, {"frequency_cm-1": 412, "symmetry": "A′", "area_percent_of_strongest": 6, "kinetic_energy_and_motion": "O 96%; stretches Bi–O"}, {"frequency_cm-1": 477, "symmetry": "A′", "area_percent_of_strongest": 4, "kinetic_energy_and_motion": "O 96%; stretches Bi–O"}, {"frequency_cm-1": 511, "symmetry": "A″", "area_percent_of_strongest": 1, "kinetic_energy_and_motion": "O 98%; stretches Bi–O"}, {"frequency_cm-1": 547, "symmetry": "A′", "area_percent_of_strongest": 17, "kinetic_energy_and_motion": "O 95%; stretches Bi–O"}, {"frequency_cm-1": 552, "symmetry": "A″", "area_percent_of_strongest": 6, "kinetic_energy_and_motion": "O 98%"}, {"frequency_cm-1": 574, "symmetry": "A′", "area_percent_of_strongest": 13, "kinetic_energy_and_motion": "O 97%; stretches Bi–O"}, {"frequency_cm-1": 601, "symmetry": "A′", "area_percent_of_strongest": 52, "kinetic_energy_and_motion": "O 99%; stretches Bi–O"}, {"frequency_cm-1": 605, "symmetry": "A″", "area_percent_of_strongest": 23, "kinetic_energy_and_motion": "O 97%; stretches Bi–O"}, {"frequency_cm-1": 624, "symmetry": "A′", "area_percent_of_strongest": 100, "kinetic_energy_and_motion": "O 99%; stretches Bi–O"}], "optical_modes_by_where_symmetry_allows_them": {"Raman and infrared": "17A′ + 13A″"}, "mean_electronic_permittivity": 5.08}, "structure": {"cell": {"a": 7.387, "b": 8.129, "c": 5.318, "beta": 96.14}, "sites": [["Y", "4b", 0, 0.2359, 0], ["Bi", "2a", 0.2248, 0, 0.5027], ["Bi", "2a", 0.7373, 0, 0.5279], ["O", "2a", 0.0187, 0, 0.7469], ["O", "2a", 0.4362, 0, 0.7855], ["O", "2a", 0.9793, 0, 0.25], ["O", "4b", 0.2319, 0.2996, 0.7819], ["O", "4b", 0.2924, 0.1912, 0.278]], "relaxed_in": "r²SCAN", "starting_structure": "a calculated one from the Alexandria database"}, "ground_state": {"method": "r²SCAN", "program": "dft", "energy_above_hull_meV_per_atom": 79, "magnetic_order": "none"}, "notes_on_the_results": {"notes": ["Its lines under 50 cm⁻¹ aren't counted among the strongest, in the shares or in the efficiencies. They lie close to the laser's own line, and their areas go nearly as the inverse square of an unsure frequency. As calculated, and in percent of the strongest line above 50 cm⁻¹, the area is 64 at 31 cm⁻¹.", "In the vibration at 624 cm⁻¹, with the largest move of an atom taken as 0.1 Å, the first-order changes of length include 0.00 to +0.10 Å for Bi–O (2.05 to 2.44 Å long, and changing most at 2.05) and −0.09 to −0.01 Å for Y–O (2.20 to 2.51 Å long, and changing most at 2.32).", "For the three strongest lines above 50 cm⁻¹, the sites with at least 15% of the kinetic energy are: O5 (65%) and O4 (22%) in the A′ line at 624 cm⁻¹; Bi2 (40%) and Bi1 (31%) in the A′ line at 111 cm⁻¹; O1 (44%) and O4 (35%) in the A′ line at 601 cm⁻¹. An element's sites are numbered in the structure's order.", "With a least direct gap of only 2.07 eV in r²SCAN, the Raman strengths are rough, and in our test a gap of 1.2 eV gave ZnO the wrong strongest line. They grow fast as a gap narrows, so any error in the gap shows in them, and a laser of 2.33 eV that is near the real gap, or above it, gives other strengths, by resonance.", "The polar mode at 31 cm⁻¹ is so soft that a small error in the forces would move it far.", "Polar modes are given at their transverse frequencies, with only the Raman area that is scattered within about 15 cm⁻¹ of those. Their longitudinal and oblique waves scatter at other frequencies, up to 645 cm⁻¹, and are left out of the lines, the total and the shares.", "The remaining notes are on the crystal's structure and ground state.", "In a separate calculation of its elastic constants at 0 K, a strain lowered the structure's energy, so it came out mechanically unstable. These values are for it undistorted."]}, "run_times": {"this_property": ["r²SCAN DFPT Γ-point phonons, permittivity and Born charges with their ground state (11 atoms, 96 k-points, further k-points of its own for the field's response): 37 s on 16 vCPUs (AMD EPYC).", "r²SCAN DFPT Γ-point phonons with their ground state (11 atoms, 392 k-points): 87 s on 16 vCPUs (AMD EPYC).", "r²SCAN DFPT Raman tensors and χ⁽²⁾ with their ground state (11 atoms, 5×5×5 k-mesh, further k-points of its own for the field's response): 71 s on 16 vCPUs (AMD EPYC).", "Together these used 52 vCPU-minutes."]}}